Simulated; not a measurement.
{"material": "amorphous SiO₂/largely crystalline HfO₂ with an oxide layer of 50% Dy and 50% Zr, at 3.6×10¹⁴ cations/cm²", "family": "thinner and thicker dipole layers between amorphous silica and largely crystalline hafnia", "design": {"dopant": "Dy", "codopant": "Zr", "share": 50, "cations": 4}, "added_cations_1e14_per_cm2": {"Dy": 1.81, "Zr": 1.81}, "method": "Learned potentials made this structure. NEP89 quenched the two films, and PET-MAD relaxed them, and then, with every mass set to 25 u, melted the middle of the stack at 5000 K, held it at 3200 K for 4.5 ps, cooled it to 1400 K in 9 ps and then to 100 K, and relaxed it. r²SCAN in our DFT code at 500 eV (PAW, Γ point, dipole correction) then relaxed it for up to 12 steps, towards 0.12 eV/Å. Atoms tagged 0 stayed where the potentials put them, and those tagged 2 moved as one body. The undoped stacks' and crystalline oxides' values were calculated beforehand in our DFT code, with the same PAW files. A threshold shift is the vacuum step of a blank, which is the same stack with a layer of HfO₂, less this stack's. The learned potential is poor for open 4f shells, so it melted Y in place of Dy, and only the DFT relaxation tells the two apart. There Dy is trivalent, with its 4f electrons held in the core, so their levels are left out of the gap. The blank's layer has as many cations as this one. What HSE06 adds to the blank is taken from a blank with eight. No cell was tested for whether bonds still join the silica to the hafnia.", "check_against_measurements": "At this dose the method failed its check. With La, Al and Y, mean shifts from the blank were 0.165 V off, where predicting no shift gives 0.166, though the three came out in the measured order. From the stack with no layer, which wasn't the check's zero, they were 0.05 V off. The measured values were interpolated or scaled from other doses, and the other elements and quantities are unchecked at this one. Measured with Dy alone, in other stacks: about −0.25 V from a 1 nm cap, of which an unknown share reached the interface (Van Elshocht et al., Journal of Vacuum Science and Technology B 27, 209, 2009). No measured shift was compared for Zr.", "limits": "There is no silicon channel, gate metal or fixed charge, and the layer was put at the interface by hand. The potentials have no explicit long-range electrostatics. PET-MAD's energies favour large dipoles more than r²SCAN's do, so it probably exaggerates differences between layers. The slab's free faces can set its gap. The melt's height is fixed by an assumed volume for each oxide, which the added thickness mostly repeats.", "note": "This is one small glass. Its step scatters from glass to glass by 0.6 to 1.2 V, depending on the layer, so only the mean of many is a prediction. A state's shares are as our DFT code divides it among the atoms, and another division would give other shares.", "caution": "Some of these results are doubtful; see the notes after them.", "zero_of_the_shifts": "The blank only adds HfO₂ to HfO₂, which should shift nothing, yet its vacuum step lies 0.21 ± 0.05 V from that of the stack with no layer, for an unknown cause. So the zero of these shifts is unsure by about that much, and those from the blank were mostly more negative than the measured ones. This layer's mean shift is negative from the blank and positive from the stack with no layer, so the calculation doesn't show which way it moves a threshold.", "threshold_shift_of_all_cells_V": {"mean": -0.064, "standard_error": 0.065, "cells": 128, "mean_from_the_stack_with_no_layer": 0.15}, "r2SCAN": {"vacuum_step_hafnia_less_silica_eV": 0.548, "slab_gap_eV": 3.274, "highest_filled_state_shares": {"O": 0.95, "Si": 0.0, "Hf": 0.05, "Dy": 0.0, "Zr": 0.0}, "lowest_empty_state_shares": {"O": 0.63, "Si": 0.36, "Hf": 0.0, "Dy": 0.01, "Zr": 0.0}, "threshold_shift_V": -2.186, "largest_force_left_eV_per_angstrom": 0.098, "dopants": {"Dy": {"effective_coordination_number": 4.45, "oxygen_bond_angstrom": 2.192, "share_of_its_oxygens_on_Si": 0.73, "share_of_its_oxygens_on_Hf": 0.45}, "Zr": {"effective_coordination_number": 4.18, "oxygen_bond_angstrom": 2.027, "share_of_its_oxygens_on_Si": 0.22, "share_of_its_oxygens_on_Hf": 0.78}}, "Si_O_Si_bridges": 42, "oxygens_on_one_Si": 11, "O_O_bonds": 0}, "HSE06_on_that_structure": {"vacuum_step_hafnia_less_silica_eV": 0.527, "slab_gap_eV": 4.261}, "structure_from_the_learned_potentials": {"cell_angstrom": [10.5, 10.5, 28.0], "elements": "O O Si O Si O Si O O O O Si O Si O O Si O O O O O O Si O O O O Si O O O Si Si Si O O Si O O Si O Si O O Si Si O O Si O Si Si O Si Si O O O O O O O O O O O Si O O Si Si O O Hf Hf O O O Hf Hf O O O O Hf Hf O Hf O Hf Hf O O O O O O O Hf Hf O O O O O O O O O Hf Hf O O O Hf Hf O O Hf O Hf O O O O Hf O Hf Hf O Hf Hf O O O O O Hf O Hf O O O O Dy O O O O Dy Zr Zr O O", "tags": "00001100111011010101000000110000100001011011001110101111010001100100101011122122111212212221211121221111211112211212122221222111222112221212122111111111111", "positions_angstrom": [[2.664, 7.051, 7.507], [5.564, 3.476, 7.979], [6.219, 0.589, 7.008], [2.446, 10.055, 8.918], [4.172, 4.187, 11.805], [7.288, 4.448, 12.653], [6.163, 3.412, 6.478], [1.375, 8.033, 5.474], [6.601, 9.5, 13.592], [6.632, 6.436, 9.971], [0.011, 7.736, 12.203], [8.824, 4.387, 7.296], [4.892, 5.65, 11.883], [4.188, 2.28, 14.465], [7.292, 1.156, 8.121], [0.398, 5.449, 11.086], [5.41, 6.345, 5.985], [4.065, 7.075, 9.86], [6.736, 7.254, 5.675], [8.985, 1.155, 10.255], [0.376, 8.959, 7.726], [8.032, 5.595, 7.976], [9.531, 3.603, 8.536], [0.558, 3.048, 8.558], [3.46, 4.846, 8.557], [6.916, 9.828, 6.274], [2.751, 2.789, 14.98], [7.628, 7.13, 12.497], [0.179, 8.973, 6.127], [4.008, 6.889, 5.29], [3.392, 2.081, 8.579], [5.607, 4.732, 5.661], [1.116, 3.996, 11.349], [7.649, 8.38, 6.466], [3.836, 6.4, 8.434], [9.908, 4.815, 6.155], [5.872, 1.86, 6.011], [7.513, 5.802, 13.477], [5.21, 6.528, 7.583], [1.305, 7.658, 9.828], [9.476, 10.353, 11.193], [7.77, 8.082, 8.076], [5.337, 6.857, 10.854], [9.226, 7.004, 9.91], [9.162, 8.438, 5.828], [3.307, 0.58, 7.956], [7.894, 6.792, 9.039], [10.155, 0.185, 12.606], [0.382, 3.432, 12.671], [0.934, 4.253, 6.05], [2.576, 4.464, 11.847], [4.21, 3.451, 8.842], [7.507, 1.337, 9.707], [8.093, 2.296, 17.595], [1.118, 9.133, 9.135], [7.026, 8.628, 12.321], [0.987, 2.714, 5.428], [4.567, 3.493, 10.412], [1.383, 4.032, 7.579], [1.86, 5.415, 5.417], [4.829, 0.07, 7.704], [1.106, 3.032, 10.07], [6.495, 1.684, 10.815], [2.594, 0.757, 6.501], [7.766, 3.491, 6.496], [4.077, 0.64, 14.443], [0.278, 0.039, 5.621], [2.464, 6.873, 5.887], [5.628, 8.304, 11.505], [0.528, 1.597, 7.81], [0.097, 7.06, 10.745], [1.073, 1.298, 6.28], [3.324, 5.44, 16.685], [10.231, 3.553, 19.008], [9.675, 5.513, 18.424], [2.509, 8.767, 22.289], [1.039, 8.77, 20.895], [8.094, 9.481, 11.366], [9.01, 8.778, 20.688], [2.511, 1.765, 22.288], [8.088, 6.954, 15.967], [10.258, 0.078, 18.878], [8.02, 5.584, 17.434], [1.364, 0.018, 22.709], [4.143, 1.428, 16.872], [2.51, 5.263, 22.286], [10.427, 3.516, 21.173], [6.602, 0.494, 16.359], [7.764, 5.269, 22.273], [3.808, 7.016, 22.659], [5.173, 7.018, 21.183], [2.598, 0.239, 16.091], [3.807, 0.016, 22.664], [5.22, 2.914, 18.767], [8.959, 5.734, 14.269], [6.712, 8.249, 16.548], [9.01, 1.768, 20.691], [5.631, 2.772, 15.079], [1.042, 5.266, 20.89], [5.171, 0.017, 21.186], [3.175, 5.616, 18.645], [9.077, 8.56, 14.838], [1.127, 5.288, 17.792], [1.647, 1.653, 17.375], [3.756, 8.771, 20.703], [6.604, 6.217, 14.729], [10.311, 7.254, 19.158], [2.757, 3.594, 18.552], [4.977, 0.023, 19.082], [6.286, 8.769, 20.89], [5.174, 3.517, 21.183], [10.425, 2.061, 14.168], [10.454, 2.786, 16.055], [6.288, 1.766, 20.896], [2.36, 7.508, 18.207], [10.429, 7.018, 21.172], [4.138, 8.821, 18.485], [9.061, 7.021, 22.641], [6.617, 0.016, 22.708], [7.763, 8.769, 22.275], [9.014, 5.27, 20.688], [5.803, 9.56, 15.45], [1.363, 3.518, 22.71], [9.059, 0.02, 22.651], [3.76, 1.764, 20.702], [1.145, 9.111, 16.402], [0.756, 8.923, 18.371], [1.232, 5.052, 15.22], [7.765, 1.766, 22.279], [10.425, 0.02, 21.176], [3.808, 3.513, 22.659], [1.587, 6.777, 16.267], [3.446, 1.684, 18.695], [6.288, 5.269, 20.889], [6.618, 3.521, 22.704], [1.366, 7.015, 22.704], [4.76, 6.955, 19.027], [9.058, 3.519, 22.644], [1.876, 3.68, 16.612], [3.76, 5.264, 20.702], [9.926, 1.917, 17.992], [1.042, 1.769, 20.894], [6.619, 7.02, 22.702], [10.11, 6.927, 16.709], [0.087, 9.794, 10.176], [0.38, 5.802, 13.471], [2.494, 10.098, 18.493], [4.485, 3.035, 12.935], [3.989, 9.174, 16.413], [1.461, 7.523, 14.357], [6.842, 2.466, 13.025], [0.188, 9.096, 14.084], [6.182, 2.263, 17.099], [1.064, 0.449, 14.685], [8.562, 1.893, 14.043]]}, "structure_after_r2SCAN": {"cell_angstrom": [10.5, 10.5, 28.0], "elements": "O O Si O Si O Si O O O O Si O Si O O Si O O O O O O Si O O O O Si O O O Si Si Si O O Si O O Si O Si O O Si Si O O Si O Si Si O Si Si O O O O O O O O O O O Si O O Si Si O O Hf Hf O O O Hf Hf O O O O Hf Hf O Hf O Hf Hf O O O O O O O Hf Hf O O O O O O O O O Hf Hf O O O Hf Hf O O Hf O Hf O O O O Hf O Hf Hf O Hf Hf O O O O O Hf O Hf O O O O Dy O O O O Dy Zr Zr O O", "tags": "00001100111011010101000000110000100001011011001110101111010001100100101011122122111212212221211121221111211112211212122221222111222112221212122111111111111", "positions_angstrom": [[2.664, 7.051, 7.507], [5.564, 3.476, 7.979], [6.219, 0.589, 7.008], [2.446, 10.055, 8.918], [4.263, 4.253, 11.776], [7.488, 4.671, 12.732], [6.163, 3.412, 6.478], [1.375, 8.033, 5.474], [6.73, 9.684, 13.457], [6.672, 6.461, 9.967], [0.1, 7.84, 12.153], [8.824, 4.387, 7.296], [4.965, 5.718, 11.859], [4.43, 2.535, 14.486], [7.292, 1.156, 8.121], [0.472, 5.523, 11.086], [5.41, 6.345, 5.985], [4.101, 7.106, 9.839], [6.736, 7.254, 5.675], [9.101, 1.223, 10.153], [0.376, 8.959, 7.726], [8.032, 5.595, 7.976], [9.531, 3.603, 8.536], [0.558, 3.048, 8.558], [3.46, 4.846, 8.557], [6.916, 9.828, 6.274], [3.014, 3.085, 15.019], [7.786, 7.312, 12.445], [0.179, 8.973, 6.127], [4.008, 6.889, 5.29], [3.392, 2.081, 8.579], [5.607, 4.732, 5.661], [1.176, 4.08, 11.362], [7.649, 8.38, 6.466], [3.836, 6.4, 8.434], [9.908, 4.815, 6.155], [5.872, 1.86, 6.011], [7.751, 6.049, 13.504], [5.21, 6.528, 7.583], [1.346, 7.658, 9.785], [9.516, 10.408, 11.115], [7.77, 8.082, 8.076], [5.382, 6.918, 10.834], [9.279, 7.011, 9.872], [9.162, 8.438, 5.828], [3.307, 0.58, 7.956], [7.931, 6.799, 9.041], [10.155, 0.224, 12.529], [0.514, 3.595, 12.739], [0.934, 4.253, 6.05], [2.667, 4.524, 11.796], [4.21, 3.451, 8.842], [7.595, 1.418, 9.693], [8.44, 2.422, 17.619], [1.137, 9.125, 9.122], [7.1, 8.757, 12.219], [0.987, 2.714, 5.428], [4.606, 3.515, 10.392], [1.383, 4.032, 7.579], [1.86, 5.415, 5.417], [4.829, 0.07, 7.704], [1.102, 3.096, 10.08], [6.679, 1.908, 10.825], [2.594, 0.757, 6.501], [7.766, 3.491, 6.496], [4.247, 0.912, 14.422], [0.278, 0.039, 5.621], [2.464, 6.873, 5.887], [5.687, 8.366, 11.462], [0.528, 1.597, 7.81], [0.135, 7.108, 10.735], [1.073, 1.298, 6.28], [3.723, 5.872, 16.616], [10.663, 3.978, 18.975], [10.094, 5.914, 18.386], [3.031, 9.193, 22.233], [1.561, 9.196, 20.839], [8.086, 9.596, 11.167], [9.532, 9.204, 20.632], [3.033, 2.191, 22.232], [8.377, 7.214, 16.004], [10.757, 0.457, 18.924], [8.372, 5.886, 17.487], [1.886, 0.444, 22.653], [4.473, 1.758, 16.824], [3.032, 5.689, 22.23], [10.949, 3.942, 21.117], [6.9, 0.738, 16.131], [8.286, 5.694, 22.217], [4.33, 7.442, 22.602], [5.695, 7.443, 21.127], [2.89, 0.572, 16.098], [4.329, 0.442, 22.608], [5.649, 3.271, 18.662], [9.219, 5.991, 14.255], [6.998, 8.518, 16.641], [9.532, 2.193, 20.635], [5.901, 3.032, 15.025], [1.564, 5.692, 20.834], [5.693, 0.443, 21.129], [3.671, 6.022, 18.568], [9.258, 8.861, 14.877], [1.572, 5.716, 17.787], [1.976, 2.016, 17.385], [4.278, 9.197, 20.647], [6.87, 6.539, 14.754], [10.788, 7.655, 19.09], [3.19, 3.987, 18.5], [5.481, 0.445, 18.997], [6.808, 9.194, 20.833], [5.696, 3.942, 21.126], [10.635, 2.442, 14.394], [10.729, 3.256, 16.198], [6.81, 2.191, 20.84], [2.846, 7.901, 18.219], [10.951, 7.443, 21.115], [4.656, 9.211, 18.432], [9.583, 7.446, 22.585], [7.139, 0.441, 22.651], [8.285, 9.194, 22.218], [9.536, 5.695, 20.632], [6.124, 9.716, 15.394], [1.885, 3.943, 22.653], [9.581, 0.446, 22.595], [4.282, 2.19, 20.646], [1.511, 9.415, 16.462], [1.279, 9.316, 18.454], [1.631, 5.395, 15.199], [8.287, 2.192, 22.222], [10.947, 0.446, 21.12], [4.33, 3.939, 22.602], [1.95, 7.151, 16.24], [3.843, 2.068, 18.669], [6.81, 5.694, 20.832], [7.14, 3.947, 22.648], [1.888, 7.44, 22.648], [5.259, 7.356, 18.977], [9.58, 3.945, 22.588], [2.204, 4.054, 16.655], [4.282, 5.689, 20.646], [10.27, 2.269, 18.141], [1.564, 2.194, 20.838], [7.141, 7.445, 22.646], [10.433, 7.141, 16.61], [0.118, 9.802, 10.135], [0.669, 6.062, 13.478], [2.989, 10.509, 18.46], [4.676, 3.182, 12.919], [4.328, 9.506, 16.374], [1.636, 7.873, 14.309], [7.092, 2.673, 13.074], [0.332, 9.411, 14.066], [6.545, 2.468, 17.05], [1.195, 0.769, 14.722], [8.804, 2.148, 14.167]]}, "notes_on_the_results": {"known_limit": "Where our DFT code holds a lanthanide's 4f shell in the core, it uses pslibrary's PAW files with an added f projector. That projector was set by agreement with VASP, so a repeat in VASP isn't wholly independent. "}, "run_times": ["melt and quench of 2 cells with the learned potential PET-MAD, 64 runs (155 atoms): 1,913 to 5,503 s each on 4 vCPUs (AMD EPYC, Intel Xeon).", "r²SCAN relaxation in our DFT code, 128 runs (155 atoms): 96 to 713 s each on 16 vCPUs (AMD EPYC, Intel Xeon).", "HSE06 single point in our DFT code, 4 runs (155 atoms): 552 to 812 s each on 16 vCPUs (AMD EPYC)."]}